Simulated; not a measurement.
{"formula": "BaF4", "space_group": "P2_1/m", "property": "Seebeck coefficient against doping and temperature", "of": {"carriers": "electrons"}, "method": {"name": "Boltzmann equation at a constant relaxation time, on r²SCAN's bands with spin–orbit coupling", "program": "The DFT code and BoltzTraP2 26.3.1", "known_error": "In our only tests with gaps over 1 eV in r²SCAN, on three oxides and TiCoSb, whose gaps reach 2.2 eV, it fell short of all 14 measured coefficients, typically by a third."}, "notes": ["BoltzTraP2 interpolated the bands from 685 k-points that symmetry leaves distinct, and misses further points near the edges by about 3 meV.", "Each mass is that of one parabolic band with as many electrons and the same conductivity or Seebeck coefficient.", "While one sign of carrier conducts, the coefficient depends on how the relaxation time changes with energy, and not on its length. The second set of values has scattering in proportion to the density of states, which in doped crystals missed measurements by more, nearly always falling short, and sometimes had the wrong sign.", "Doping only moves the Fermi level in the static crystal's bands, which is crude at 10²¹ per cm³. Phonon drag and polarons are left out, and whether the crystal can be so doped or so heated isn't calculated.", "The remaining notes are on the crystal's structure and ground state.", "The gap of a halide in r²SCAN is typically 25 to 35% too narrow, by our tests."], "caution": "Some of these results are doubtful; see the notes after them.", "values": {"net_doping_per_cm3": [1e+18, 1e+19, 1e+20, 1e+21], "seebeck_coefficient_microvolt_per_K": {"300 K": [-870, -672, -473, -273], "600 K": [-880, -682, -483, -282], "900 K": [-882, -684, -485, -284]}, "seebeck_coefficient_with_scattering_by_density_of_states_microvolt_per_K": {"300 K": [-874, -675, -477, -278], "600 K": [-885, -686, -488, -287], "900 K": [-885, -687, -489, -288]}, "seebeck_coefficient_by_axis_microvolt_per_K": {"best conducting": {"300 K": [-871, -672, -474, -273], "600 K": [-880, -682, -483, -282], "900 K": [-882, -684, -485, -284]}, "second": {"300 K": [-828, -629, -431, -233], "600 K": [-876, -678, -479, -280], "900 K": [-886, -689, -490, -290]}, "third": {"300 K": [-828, -629, -431, -233], "600 K": [-874, -676, -478, -278], "900 K": [-884, -688, -489, -289]}}, "conductivity_over_relaxation_time_1e18_per_ohm_m_s": {"300 K": [0.0078, 0.078, 0.77, 7.6], "600 K": [0.0053, 0.053, 0.53, 5.1], "900 K": [0.0038, 0.038, 0.38, 3.7]}, "conductivity_over_relaxation_time_by_axis_1e18_per_ohm_m_s": {"best conducting": {"300 K": [0.023, 0.23, 2.3, 23], "600 K": [0.016, 0.16, 1.6, 15], "900 K": [0.011, 0.11, 1.1, 11]}, "second": {"300 K": [6.7e-05, 0.00067, 0.0067, 0.061], "600 K": [3.8e-05, 0.00038, 0.0038, 0.037], "900 K": [2.8e-05, 0.00028, 0.0028, 0.027]}, "third": {"300 K": [6.4e-05, 0.00064, 0.0063, 0.059], "600 K": [3.6e-05, 0.00036, 0.0036, 0.035], "900 K": [2.6e-05, 0.00026, 0.0026, 0.025]}}, "fermi_level_above_the_conduction_band_bottom_eV": {"300 K": [-0.22, -0.16, -0.1, -0.03], "600 K": [-0.47, -0.35, -0.23, -0.11], "900 K": [-0.73, -0.55, -0.37, -0.19]}, "conductivity_mass_in_electron_masses": {"300 K": [3.6, 3.6, 3.6, 3.7], "600 K": [5.4, 5.4, 5.4, 5.5], "900 K": [7.4, 7.4, 7.4, 7.6]}, "seebeck_mass_in_electron_masses": {"300 K": [19, 19, 18, 18], "600 K": [10, 10, 10, 9.5], "900 K": [6.8, 6.8, 6.7, 6.4]}, "highest_power_factor_over_relaxation_time_1e10_W_per_m_K2_s": {"300 K": 57, "600 K": 41, "900 K": 30}, "doping_at_that_power_factor_per_cm3": {"300 K": 1e+21, "600 K": 1e+21, "900 K": 1e+21}, "seebeck_coefficient_at_that_power_factor_microvolt_per_K": {"300 K": -273, "600 K": -282, "900 K": -284}, "gap_of_these_bands_eV": 2.09}, "structure": {"cell": {"a": 4.569, "b": 4.696, "c": 6.552, "beta": 92.22}, "sites": [["Ba", "2e", 0.2491, 0.25, 0.2516], ["F", "2e", 0.1072, 0.25, 0.6792], ["F", "2e", 0.3976, 0.25, 0.8244], ["F", "2e", 0.7352, 0.25, 0.4928], ["F", "2e", 0.7657, 0.25, 0.0082]], "relaxed_in": "r²SCAN", "starting_structure": "a calculated one from the Open Quantum Materials Database"}, "ground_state": {"method": "r²SCAN", "program": "dft", "energy_above_hull_meV_per_atom": 12, "magnetic_order": "none"}, "notes_on_the_results": {"notes": ["The bands have a gap of 2.09 eV, against a gap of 2.10 eV without spin–orbit coupling.", "Within 0.3 eV of their bottom, the conduction bands have minima at the zone-boundary point k = (0, 0.5, 0.5) (one valley, shared by 2 bands). Here k is in the reciprocal axes of the conventional cell. Valleys with a barrier of under 15 meV between them count as one.", "The values without an axis are for grains of all orientations side by side. In so low a symmetry the axes are the conductivity's principal ones, which are found anew at each doping and temperature. It can conduct under 5% as well along the second and along the third as it does at best, so the coefficient there is of little use.", "The highest power factor is sought among the dopings of 10¹⁷ to 10²¹ per cm³ that give the coefficient the carriers' own sign, and leave the Fermi level within 0.5 eV of the gap. At 300, 600 and 900 K it is still rising at one of those limits.", "The remaining notes are on the crystal's structure and ground state.", "The crystal's structure is within 0.1 Å of space group R-3m.", "The crystal's relaxation began in space group P-1 with 10 atoms in the primitive cell, and ended within 0.03 Å of the higher symmetry of space group P2_1/m."]}, "run_times": {"this_property": ["r²SCAN+SOC single point with band energies, 3 runs (10 atoms, 64 k-points): from 20 s (bands at 132 k-points) to 34 s (bands at 304 k-points) on 16 vCPUs (AMD EPYC), summing to 84 s.", "BoltzTraP2, band interpolation and Boltzmann transport (10 atoms, 13 bands, 685 irreducible k-points): 14 s on 4 vCPUs (AMD EPYC).", "BoltzTraP2, band interpolation and search for valleys (10 atoms, 13 bands, 685 irreducible k-points): 10 s on 4 vCPUs (AMD EPYC).", "Together these used 24 vCPU-minutes."]}}